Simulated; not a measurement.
{"formula": "K3AlAs2", "space_group": "P-1", "property": "point defect", "of": {"defect": "Si on Al's site", "site": ["Al", "2i", 0.1683, 0.1109, 0.5098]}, "method": {"name": "r²SCAN+rVV10 supercell at one k-point, searched from several starting structures in PBEsol, corrected for its size, and set against HSE06's band edges", "program": "VASP 6.6.1, with our DFT code for the band edges and the permittivity, and pydefect 0.10.1 for the correction"}, "notes": ["Charges from +1 to −1 were calculated, in a supercell of 96 atoms whose images lie 12.6 Å apart. There, at one mean-value k-point, away from Γ, VASP relaxed 13 defect structures with PBEsol, and then, with r²SCAN+rVV10, the best at each charge that the defect held. A relaxation stops, often at its first step in the second functional, once it is predicted to gain under 4 meV more in the first or 8 meV in the second, and that gain is counted. One that runs out of steps may have up to 50 meV left. The size correction (after Kumagai and Oba) uses a static permittivity of 9.0 to 13.5 by axis. Of three sites it is on the one that is lowest at a charge of +1, by 0.03 and 0.50 eV in PBEsol. Its other charges were started only there, and on another site its levels may differ. Of the four sites that Al has, only three were calculated.", "Only the nearest neighbours are listed, so longer bonds may be left out."], "caution": "Some of these results are doubtful; see the notes after them.", "structure": {"cell": {"a": 8.983, "b": 12.05, "c": 15.443, "alpha": 96.96, "beta": 106.77, "gamma": 108}, "sites": [["K", "2i", 0.0122, 0.2611, 0.317], ["K", "2i", 0.0182, 0.101, 0.6941], ["K", "2i", 0.0698, 0.3923, 0.5897], ["K", "2i", 0.1531, 0.5812, 0.9757], ["K", "2i", 0.1701, 0.0747, 0.1562], ["K", "2i", 0.2157, 0.5809, 0.257], ["K", "2i", 0.3061, 0.8743, 0.9796], ["K", "2i", 0.3323, 0.7443, 0.6179], ["K", "2i", 0.3847, 0.3994, 0.8519], ["K", "2i", 0.3994, 0.8793, 0.4155], ["K", "2i", 0.4198, 0.0698, 0.7543], ["K", "2i", 0.4643, 0.4178, 0.3086], ["Al", "2i", 0.0867, 0.2318, 0.9468], ["Al", "2i", 0.1683, 0.1109, 0.5098], ["Al", "2i", 0.4173, 0.3559, 0.5088], ["Al", "2i", 0.4287, 0.2815, 0.0771], ["As", "2i", 0.1337, 0.9061, 0.54], ["As", "2i", 0.172, 0.7942, 0.1586], ["As", "2i", 0.2269, 0.373, 0.0948], ["As", "2i", 0.2775, 0.1284, 0.9315], ["As", "2i", 0.2852, 0.5112, 0.4614], ["As", "2i", 0.3023, 0.6635, 0.8147], ["As", "2i", 0.3071, 0.1582, 0.3916], ["As", "2i", 0.3661, 0.2797, 0.646]], "relaxed_in": "r²SCAN+rVV10", "starting_structure": "a measured one from the Crystallography Open Database"}, "values": {"host_band_gap_eV": 1.16, "stable_charges": [1, 0], "transition_levels": [{"charges": "+1/0", "above_valence_band_eV": 1.12, "below_conduction_band_eV": 0.03, "kind": "shallow donor"}], "formation_energy_with_fermi_level_at_valence_band_top_eV": {"+1": -0.51, "0": 0.61, "-1": 2.07}, "formation_energy_with_fermi_level_in_mid_gap_eV": 0.07, "growth_for_these_energies": {"favours_the_defect": "most", "chemical_potentials_from_elements_at_0_K_eV": {"Si": 0.0, "Al": -0.58}, "in_equilibrium_with": ["elemental Si", "solid K₃Al₂As₃ from the Materials Project", "solid K₅SiAs₃ (structure by analogy)"]}}, "ground_state": {"method": "r²SCAN+rVV10", "program": "our DFT code", "energy_above_hull_meV_per_atom": 0, "magnetic_order": "none"}, "notes_on_the_results": {"notes": ["Aligned by the mean electrostatic potential, HSE06's valence-band top lies 0.24 eV below r²SCAN+rVV10's, and its conduction-band bottom 0.10 eV above r²SCAN+rVV10's, whose gap is 0.81 eV with the supercell's settings. Unless it is said below, a deep level stays put while those edges move, so its depth changes by that edge's shift.", "The level (+1/0) is shallow: no deeper state of its electron was found by a search that began in PBEsol, and a hydrogen-like model with a calculated band mass of 0.26 free-electron masses binds it by roughly 0.031 eV. No negative state was found to be stable in the gap (though the crossing (+1/−1) lies only 0.14 eV inside the conduction band).", "At a charge of +1, it has 4 As at 2.40 Å, where Al had 4 As at 2.52 Å.", "At a charge of −1 it or the atoms near it can rearrange, but the best such structure that was found misses being stable by 0.30 eV where it comes nearest: it has 4 As at 2.39 to 2.42 Å, where Al had 4 As at 2.52 Å, and 4 K atoms have moved 0.6 to 0.7 Å off their sites.", "At a charge of −1 the extra electrons spread widely from each of the search's usual starting structures that settled in PBEsol, whose conduction band lies too low. So four distorted starting structures were relaxed again at a k-point where that band lies 0.38 eV higher. None gave a settled structure with those electrons localised in the gap. A DX centre isn't ruled out.", "With the Fermi level less than 0.51 eV above the valence-band top its energy is below zero, so it would form until it had pushed the Fermi level back.", "Another form of this crystal is 3 meV per atom lower, so this one may be unstable to a distortion that this supercell can't hold.", "The remaining notes are on the crystal's structure and ground state.", "At its size, the gap in r²SCAN+rVV10 is typically 20 to 40% too narrow, by our tests, and can be under half the real one."], "on_the_method": {"known_error": "Twenty donors' levels were 0.15 eV from measured ones on average, but the seven deeper than 0.1 eV were 0.4 off and the worst 1.4; formation energies were 0.5 eV off for Schottky and Frenkel pairs, nearly all in halides, and a like calculation of neutral oxygen vacancies was 0.8 eV off."}}, "run_times": {"this_property": ["Our DFT code, r²SCAN single point, 2 runs (48 atoms): 19 s (8 k-points) and 29 s (30 k-points) on 16 vCPUs.", "Our DFT code, r²SCAN single point with band energies, 3 runs (48 atoms, 18 k-points): from 20 s (bands at 7 k-points) to 2.4 min (bands at 94 k-points) on 16 vCPUs, summing to 3.6 min.", "Our DFT code, HSE06 single point (48 atoms, 4 k-points): 14 min on 32 vCPUs (Intel Xeon).", "Our DFT code, r²SCAN DFPT Γ-point phonons, permittivity and Born charges with their ground state (48 atoms, 18 k-points, further k-points of its own for the field's response): 93 min on 16 vCPUs (Intel Xeon).", "pydefect, finite-size charge corrections, 12 runs: 2 to 3 s each on 4 vCPUs (AMD EPYC), summing to 26 s.", "Its runs, timed or not, include those on the perfect crystal, and any on an element, but not those behind its hull of competing phases."]}}